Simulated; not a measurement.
{"material": "amorphous SiO₂/largely crystalline HfO₂ with an oxide layer of 50% Nb and 50% P", "family": "dipole layers between amorphous silica and largely crystalline hafnia", "design": {"dopant": "P", "codopant": "Nb", "share": 50}, "added_cations_1e14_per_cm2": {"Nb": 3.63, "P": 3.63}, "method": "Learned potentials made this structure. NEP89 quenched the two films, and PET-MAD relaxed them, and then, with every mass set to 25 u, melted the middle of the stack at 5000 K, held it at 3200 K for 4.5 ps, cooled it to 1400 K in 9 ps and then to 100 K, and relaxed it. r²SCAN at 500 eV (PAW, Γ point, dipole correction) then relaxed it for up to 12 steps, towards 0.12 eV/Å. Atoms tagged 0 stayed where the potentials put them, and those tagged 2 moved as one body. The undoped stacks' and crystalline oxides' values were calculated beforehand in the DFT code, with the same PAW files. A threshold shift is the vacuum step of a blank, which is the same stack with a layer of HfO₂, less this stack's. In trials with P alone, no chain of bonds joined the silica to the hafnia in 3 of 16 cells. The shift of such a cell is that of two separate faces with the oxide between them, and not of a bonded gate stack.", "check_against_measurements": "This method missed its check: for six elements, differences between mean shifts were 0.32 V off, where 0.25 was allowed and predicting no change gives 0.44. That supports a large change's direction, and not its size. The other quantities are unchecked. No measured shift was compared for Nb. No measured shift was compared for P.", "limits": "There is no silicon channel, gate metal or fixed charge, and the layer was put at the interface by hand. The potentials have no explicit long-range electrostatics. PET-MAD's energies favour large dipoles more than r²SCAN's do, so it probably exaggerates differences between layers. The slab's free faces can set its gap. The melt's height is fixed by an assumed volume for each oxide, which the added thickness mostly repeats.", "note": "This is one small glass. Its step scatters from glass to glass by 0.6 to 1.2 V, depending on the layer, so only the mean of many is a prediction. A state's shares are as the DFT code divides it among the atoms, and another division would give other shares.", "zero_of_the_shifts": "The blank only adds HfO₂ to HfO₂, which should shift nothing, yet its vacuum step lies 0.26 ± 0.05 V from that of the stack with no layer, for an unknown cause. So the zero of these shifts is unsure by about that much, and those from the blank were mostly more negative than the measured ones.", "threshold_shift_of_all_cells_V": {"mean": -0.368, "standard_error": 0.099, "cells": 125, "mean_from_the_stack_with_no_layer": -0.098}, "r2SCAN": {"vacuum_step_hafnia_less_silica_eV": -0.725, "slab_gap_eV": 3.186, "highest_filled_state_shares": {"O": 0.94, "Si": 0.0, "Hf": 0.0, "Nb": 0.01, "P": 0.05}, "lowest_empty_state_shares": {"O": 0.33, "Si": 0.0, "Hf": 0.0, "Nb": 0.65, "P": 0.01}, "threshold_shift_V": -0.69, "largest_force_left_eV_per_angstrom": 0.107, "dopants": {"Nb": {"effective_coordination_number": 4.86, "oxygen_bond_angstrom": 1.945, "share_of_its_oxygens_on_Si": 0.1, "share_of_its_oxygens_on_Hf": 0.5}, "P": {"effective_coordination_number": 3.89, "oxygen_bond_angstrom": 1.538, "share_of_its_oxygens_on_Si": 0.31, "share_of_its_oxygens_on_Hf": 0.31}}, "Si_O_Si_bridges": 45, "oxygens_on_one_Si": 7, "O_O_bonds": 0}, "structure_from_the_learned_potentials": {"cell_angstrom": [10.5, 10.5, 30.0], "elements": "O O O O O Si Si O Si Si Si O Si Si O O O Si O Si Si O O Si Si Si O O O O O Si O O O O O O O O Si O O O Si O O O O O O O O Si O O O Si Si O Si Si Si O Si O Si O O O O O Hf O O O Hf O Hf O O O O O O O Hf O O O Hf Hf O O O O Hf O O O O O O Hf Hf O Hf O Hf O O Hf O O Hf Hf O O Hf O Hf O Hf O Hf O Hf O O Hf O Hf O O Hf O O O O O O O Hf Hf Nb O O P O O O O O O Nb O O O P O O O O O Nb O O Nb P O P O", "tags": "1010110000001111001011010011000100110011101000010101110010110100101101102112222212121122122122212121111111122221112221122112111222121212212112111111111111111111111111111111", "positions_angstrom": [[9.685, 7.339, 10.159], [6.463, 9.793, 5.236], [8.375, 6.229, 12.119], [7.145, 3.904, 5.617], [5.816, 5.431, 12.427], [9.323, 0.78, 8.972], [5.062, 9.721, 6.074], [4.737, 3.018, 6.16], [2.286, 0.317, 6.154], [1.471, 7.931, 7.423], [6.609, 5.971, 8.509], [3.157, 4.156, 7.89], [2.22, 5.879, 11.639], [9.658, 5.968, 11.177], [1.208, 8.245, 9.031], [3.197, 4.836, 12.471], [5.326, 6.929, 8.135], [5.747, 4.28, 6.352], [2.744, 7.36, 11.853], [3.699, 2.698, 7.35], [2.539, 9.048, 11.76], [4.69, 3.96, 10.5], [3.79, 0.089, 5.518], [4.713, 4.286, 12.131], [8.681, 3.822, 6.185], [6.807, 9.943, 8.503], [9.838, 9.849, 9.707], [4.096, 9.229, 11.209], [4.597, 8.189, 5.964], [6.177, 4.528, 7.903], [0.676, 4.201, 8.529], [5.009, 2.413, 10.079], [8.748, 3.639, 7.805], [8.982, 10.395, 5.297], [0.788, 8.651, 11.449], [6.781, 6.096, 10.089], [1.889, 9.407, 6.865], [8.011, 6.479, 7.788], [9.771, 2.142, 9.719], [7.72, 0.749, 8.868], [2.142, 4.126, 9.195], [4.516, 2.015, 8.569], [5.177, 2.908, 12.896], [9.978, 0.842, 7.513], [9.97, 1.032, 5.897], [5.452, 10.163, 7.613], [8.366, 7.775, 5.474], [2.068, 2.743, 10.091], [2.732, 6.909, 7.17], [1.995, 0.062, 11.016], [0.962, 0.732, 5.29], [0.445, 8.934, 14.641], [4.072, 1.49, 11.027], [2.476, 1.57, 11.17], [9.45, 2.54, 5.538], [2.49, 1.681, 7.027], [6.348, 7.967, 12.034], [7.912, 9.303, 5.815], [5.678, 9.32, 11.408], [6.396, 9.34, 9.921], [9.066, 6.73, 6.529], [6.81, 6.461, 11.678], [4.341, 6.862, 6.825], [4.889, 5.607, 5.92], [6.288, 1.74, 12.394], [9.337, 5.275, 5.847], [9.75, 3.658, 9.08], [6.47, 2.122, 10.772], [0.046, 7.358, 6.859], [2.364, 5.451, 10.068], [9.31, 4.694, 10.238], [7.828, 9.237, 7.449], [9.61, 9.417, 23.224], [9.563, 0.85, 19.28], [9.306, 4.059, 19.08], [0.223, 0.667, 22.944], [6.942, 7.667, 24.315], [5.79, 2.417, 24.754], [4.351, 2.415, 23.235], [2.982, 9.408, 24.697], [1.12, 4.475, 20.062], [0.538, 5.917, 24.76], [1.945, 5.504, 16.53], [5.791, 5.92, 24.754], [1.732, 6.789, 19.174], [4.207, 2.402, 21.107], [6.943, 4.168, 24.32], [2.981, 5.912, 24.708], [4.279, 0.754, 19.122], [0.224, 4.165, 22.948], [9.608, 2.417, 23.227], [2.727, 0.543, 20.49], [2.945, 0.665, 22.749], [5.471, 4.165, 22.938], [2.982, 2.408, 24.713], [9.758, 5.636, 17.292], [9.609, 5.917, 23.223], [0.897, 8.793, 17.754], [0.539, 2.414, 24.764], [7.042, 5.782, 17.233], [1.758, 2.284, 20.818], [4.273, 6.392, 17.543], [9.303, 9.473, 21.081], [2.856, 7.776, 20.582], [10.409, 5.9, 19.23], [6.857, 2.342, 20.869], [2.614, 7.368, 17.314], [5.472, 7.663, 22.929], [4.354, 5.913, 23.234], [2.948, 7.653, 22.748], [8.23, 2.421, 24.692], [7.862, 7.672, 20.6], [4.094, 9.398, 21.09], [3.795, 5.96, 21.04], [1.691, 7.662, 24.334], [1.689, 4.162, 24.34], [8.198, 4.167, 22.735], [0.508, 3.768, 15.292], [5.695, 5.699, 18.683], [8.198, 0.671, 22.735], [6.939, 0.668, 24.318], [9.37, 5.872, 21.055], [5.458, 2.386, 19.441], [8.23, 9.418, 24.685], [2.954, 4.087, 20.666], [9.024, 2.528, 16.948], [8.126, 0.664, 20.653], [2.946, 4.155, 22.756], [0.54, 9.415, 24.761], [4.355, 9.413, 23.226], [9.445, 2.479, 21.125], [1.691, 0.663, 24.336], [8.695, 9.769, 17.629], [0.226, 7.668, 22.94], [8.009, 4.078, 20.644], [5.791, 9.417, 24.748], [8.23, 5.921, 24.687], [1.394, 0.675, 18.953], [8.201, 7.665, 22.732], [9.418, 7.735, 19.292], [6.873, 5.719, 20.576], [5.469, 0.667, 22.933], [5.359, 9.431, 19.156], [0.34, 2.489, 19.398], [8.452, 2.186, 15.164], [4.312, 4.038, 19.128], [6.037, 0.112, 12.345], [1.838, 9.366, 14.722], [6.207, 7.597, 19.298], [2.702, 3.137, 15.648], [1.443, 9.272, 20.557], [2.001, 2.116, 12.676], [7.503, 1.935, 13.443], [10.116, 1.655, 14.348], [8.348, 4.452, 17.189], [3.578, 8.525, 18.801], [6.849, 3.786, 18.691], [6.178, 9.508, 17.286], [0.128, 8.568, 10.107], [2.767, 8.584, 15.681], [0.586, 5.746, 11.922], [7.918, 3.975, 15.31], [1.951, 0.438, 15.166], [2.602, 9.466, 13.353], [0.014, 9.574, 19.084], [1.25, 3.351, 17.689], [6.943, 0.861, 18.626], [1.442, 2.103, 14.458], [1.609, 4.038, 16.37], [7.352, 0.78, 16.035], [7.39, 10.453, 17.349], [6.823, 9.573, 20.615]]}, "structure_after_r2SCAN": {"cell_angstrom": [10.5, 10.5, 30.0], "elements": "O O O O O Si Si O Si Si Si O Si Si O O O Si O Si Si O O Si Si Si O O O O O Si O O O O O O O O Si O O O Si O O O O O O O O Si O O O Si Si O Si Si Si O Si O Si O O O O O Hf O O O Hf O Hf O O O O O O O Hf O O O Hf Hf O O O O Hf O O O O O O Hf Hf O Hf O Hf O O Hf O O Hf Hf O O Hf O Hf O Hf O Hf O Hf O O Hf O Hf O O Hf O O O O O O O Hf Hf Nb O O P O O O O O O Nb O O O P O O O O O Nb O O Nb P O P O", "tags": "1010110000001111001011010011000100110011101000010101110010110100101101102112222212121122122122212121111111122221112221122112111222121212212112111111111111111111111111111111", "positions_angstrom": [[9.649, 7.35, 10.166], [6.463, 9.793, 5.236], [8.354, 6.22, 12.127], [7.145, 3.904, 5.617], [5.8, 5.396, 12.414], [9.303, 0.789, 8.963], [5.062, 9.721, 6.074], [4.737, 3.018, 6.16], [2.286, 0.317, 6.154], [1.471, 7.931, 7.423], [6.609, 5.971, 8.509], [3.157, 4.156, 7.89], [2.202, 5.893, 11.622], [9.633, 5.975, 11.177], [1.179, 8.234, 9.021], [3.174, 4.853, 12.463], [5.326, 6.929, 8.135], [5.747, 4.28, 6.352], [2.696, 7.385, 11.806], [3.699, 2.698, 7.35], [2.54, 9.066, 11.594], [4.646, 3.957, 10.495], [3.79, 0.089, 5.518], [4.681, 4.27, 12.126], [8.681, 3.822, 6.185], [6.807, 9.943, 8.503], [9.79, 9.835, 9.663], [4.093, 9.169, 11.008], [4.597, 8.189, 5.964], [6.177, 4.528, 7.903], [0.676, 4.201, 8.529], [4.979, 2.419, 10.064], [8.748, 3.639, 7.805], [8.982, 10.395, 5.297], [0.758, 8.702, 11.416], [6.782, 6.072, 10.087], [1.889, 9.407, 6.865], [8.011, 6.479, 7.788], [9.766, 2.144, 9.717], [7.702, 0.769, 8.839], [2.142, 4.134, 9.175], [4.516, 2.015, 8.569], [5.139, 2.872, 12.859], [9.978, 0.842, 7.513], [9.97, 1.032, 5.897], [5.452, 10.163, 7.613], [8.366, 7.775, 5.474], [2.086, 2.712, 9.974], [2.732, 6.909, 7.17], [2.011, 0.016, 10.727], [0.962, 0.732, 5.29], [0.464, 9.042, 14.339], [4.06, 1.461, 10.991], [2.46, 1.514, 11.014], [9.45, 2.54, 5.538], [2.49, 1.681, 7.027], [6.292, 7.931, 12.007], [7.912, 9.303, 5.815], [5.651, 9.276, 11.346], [6.451, 9.304, 9.908], [9.066, 6.73, 6.529], [6.79, 6.434, 11.678], [4.341, 6.862, 6.825], [4.889, 5.607, 5.92], [6.232, 1.702, 12.308], [9.337, 5.275, 5.847], [9.749, 3.662, 9.08], [6.439, 2.113, 10.708], [0.046, 7.358, 6.859], [2.352, 5.451, 10.058], [9.302, 4.702, 10.23], [7.828, 9.237, 7.449], [9.455, 9.49, 22.82], [9.437, 0.906, 18.872], [9.18, 4.152, 18.695], [0.068, 0.74, 22.54], [6.787, 7.739, 23.911], [5.635, 2.489, 24.35], [4.196, 2.488, 22.83], [2.827, 9.481, 24.293], [0.99, 4.566, 19.693], [0.383, 5.99, 24.356], [1.803, 5.585, 16.162], [5.636, 5.993, 24.35], [1.59, 6.875, 18.795], [4.066, 2.47, 20.693], [6.788, 4.24, 23.916], [2.826, 5.984, 24.304], [4.161, 0.81, 18.734], [0.069, 4.238, 22.544], [9.453, 2.49, 22.823], [2.607, 0.637, 20.097], [2.79, 0.738, 22.345], [5.316, 4.238, 22.534], [2.827, 2.48, 24.309], [9.654, 5.719, 16.902], [9.454, 5.99, 22.819], [0.794, 8.916, 17.358], [0.384, 2.487, 24.36], [6.927, 5.848, 16.815], [1.625, 2.371, 20.437], [4.17, 6.421, 17.123], [9.172, 9.549, 20.677], [2.713, 7.849, 20.204], [10.281, 5.975, 18.849], [6.713, 2.41, 20.458], [2.525, 7.401, 16.964], [5.317, 7.736, 22.525], [4.198, 5.986, 22.83], [2.793, 7.726, 22.344], [8.074, 2.493, 24.288], [7.739, 7.734, 20.196], [3.963, 9.466, 20.687], [3.668, 6.036, 20.64], [1.536, 7.735, 23.929], [1.534, 4.235, 23.936], [8.043, 4.24, 22.331], [0.438, 3.783, 14.966], [5.586, 5.758, 18.273], [8.043, 0.744, 22.331], [6.784, 0.74, 23.914], [9.22, 5.953, 20.658], [5.318, 2.454, 19.026], [8.075, 9.49, 24.281], [2.825, 4.167, 20.265], [8.929, 2.563, 16.681], [7.986, 0.726, 20.244], [2.791, 4.227, 22.352], [0.385, 9.487, 24.357], [4.2, 9.486, 22.822], [9.298, 2.547, 20.713], [1.536, 0.736, 23.932], [8.514, 9.778, 17.277], [0.071, 7.74, 22.535], [7.862, 4.142, 20.245], [5.636, 9.49, 24.343], [8.075, 5.993, 24.283], [1.278, 0.777, 18.57], [8.046, 7.737, 22.328], [9.315, 7.809, 18.914], [6.732, 5.783, 20.169], [5.314, 0.74, 22.528], [5.232, 9.48, 18.782], [0.201, 2.562, 19.039], [8.482, 2.198, 14.898], [4.192, 4.114, 18.729], [5.954, 0.08, 12.282], [1.855, 9.454, 14.478], [6.12, 7.664, 18.86], [2.66, 3.236, 15.38], [1.319, 9.36, 20.159], [1.942, 2.061, 12.48], [7.544, 1.918, 13.201], [10.146, 1.566, 14.146], [8.242, 4.541, 16.8], [3.474, 8.543, 18.427], [6.73, 3.849, 18.276], [5.996, 9.607, 16.883], [0.091, 8.574, 10.085], [2.779, 8.602, 15.364], [0.568, 5.764, 11.903], [7.935, 4.004, 14.943], [2.007, 0.471, 15.043], [2.64, 9.643, 13.129], [-0.103, 9.649, 18.698], [1.153, 3.436, 17.359], [6.815, 0.922, 18.248], [1.435, 2.084, 14.263], [1.52, 4.112, 16.044], [7.261, 0.844, 15.678], [7.238, 10.501, 16.976], [6.695, 9.628, 20.231]]}, "run_times": ["melt and quench of 2 cells with the learned potential PET-MAD, 64 runs (172 atoms): 2,159 to 6,848 s each on 4 vCPUs (AMD EPYC, Intel Xeon).", "r²SCAN relaxation, 127 runs (172 atoms): 137 to 785 s each on 16 vCPUs (AMD EPYC, Intel Xeon).", "HSE06 single point, 4 runs (172 atoms): 536 to 922 s each on 16 vCPUs (AMD EPYC, Intel Xeon)."]}